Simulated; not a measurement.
{"formula": "Y5In3", "space_group": "I4/mcm", "property": "relaxed structure and formation energy", "method": {"name": "r²SCAN", "program": "dft", "known_error": "On alloys and other crystals with few anions or none in our tests, it missed measured formation enthalpies by 0.05 eV per atom and volumes by 1.5% on average. Its competing phases and elements may have used any of our builds. Put on one zero, their energies agreed within 0.13 meV per atom in nine of ten, but about one magnetic run in fifty ended in another state."}, "notes": ["A learned potential took the relaxation's first steps, and DFT finished it. No distortion of lower symmetry was looked for, except any that an order of spins or orbitals brings, so the crystal may be unstable against one.", "The hull is built from a list of measured and predicted phases of these elements, in the same method. Most of those were relaxed by a learned potential and then loosely by DFT, which in a few left the potential's cell as it was.", "In our tests the cohesive energies of 22 transition metals missed by 0.4 eV per atom on average, and a compound carries its elements' errors in proportion.", "The states at the Fermi level are averaged over about 0.1 eV.", "A label such as Y1 counts that element's sites, in the structure's order.", "The formation energy is relative to hcp Y (ferromagnetic in r²SCAN, unlike the real metal; the moments lower that metal by about 40 meV per Y atom) and tetragonal In."], "caution": "Some of these results are doubtful; see the notes after them.", "values": {"formation_energy_eV_per_atom": -0.556, "energy_above_hull_meV_per_atom": 0, "cohesive_energy_eV_per_atom": 4.03, "band_gap_eV": 0.0, "states_at_fermi_level_per_eV_per_atom": 0.53, "unenhanced_sommerfeld_coefficient_mJ_per_K2_per_mol_of_atoms": 1.26, "density_g_per_cm3": 5.73, "volume_Å3_per_atom": 28.58, "magnetic_order": "ferromagnetic", "kind_of_order_is_decided_in_this_method": false, "net_moment_μB_per_formula_unit": 1.09, "dimensions_of_bonding": 3, "is_polar": false, "nearest_neighbours_Å": {"In–In": 3.08, "Y–Y": 3.08, "Y–In": 3.16}, "neighbours": {"Y1": "10 Y (2 at 3.08 and 8 at 3.91 Å) and 4 In at 3.16 Å", "Y2": "6 In at 3.21 to 3.55 Å and 9 Y at 3.45 to 4.00 Å", "In1": "2 In at 3.08 Å and 8 Y at 3.22 Å", "In2": "10 Y at 3.16 to 3.55 Å"}, "lowest_mixture_of_other_formulas": [{"formula": "Y3In2", "space_group": "I4/mcm", "share_of_atoms": 0.625, "formation_energy_eV_per_atom": -0.592, "structure_is_by_analogy": true}, {"formula": "Y2In", "space_group": "P6_3/mmc", "share_of_atoms": 0.375, "formation_energy_eV_per_atom": -0.495, "structure_is_from": "the Materials Project"}], "energy_above_that_mixture_meV_per_atom": 0}, "structure": {"cell": {"a": 12.181, "c": 6.164}, "sites": [["Y", "4b", 0, 0.5, 0.25], ["Y", "16k", 0.0828, 0.217, 0], ["In", "4a", 0, 0, 0.25], ["In", "8h", 0.1598, 0.6598, 0]], "relaxed_in": "r²SCAN", "before_relaxation": {"source": "a calculated one from the Open Quantum Materials Database", "space_group": "I4/mcm", "cell": {"a": 12.263, "c": 6.003}, "sites": [["Y", "4b", 0, 0.5, 0.25], ["Y", "16k", 0.0826, 0.2197, 0], ["In", "4a", 0, 0, 0.25], ["In", "8h", 0.1617, 0.6617, 0]]}}, "notes_on_the_results": {"notes": ["Another structure of this formula, one built by analogy in space group I4/mcm too but with its atoms arranged differently, lies 24 meV per atom above the crystal.", "Not all of this formula's structures in our list were calculated, and another may lie nearer to the crystal in energy than the one that is 24 meV per atom higher.", "The relaxed crystal is itself among the listed phases, one built by analogy.", "The magnetic order is undecided, since a rougher run with opposed spins, which are slight within the atomic spheres, ended near or below parallel spins and wasn't followed up. DFT often gives a metal weak moments that the real one lacks, so this one's may not be real."]}, "run_times": {"relaxation_and_ground_state": ["The learned potential PET-MAD, first guess at the structure, which DFT may not use (16 atoms): 15 s on 4 vCPUs (AMD EPYC).", "r²SCAN single point, 3 runs (16 atoms): from 26 s (160 k-points, light settings) to 63 s (192 k-points) on 4 vCPUs (Intel Xeon), summing to 2.2 min.", "r²SCAN single point, 8 runs (spin-polarised): from 11 s to 61 s (both of those: 16 atoms, 160 k-points, light settings) on 16 vCPUs (AMD EPYC), summing to 3.5 min.", "r²SCAN relaxation, 2 runs (16 atoms, 81 k-points, 5 steps): 9 s and 30 s (spin-polarised) on 16 vCPUs (AMD EPYC).", "r²SCAN single point with band energies (16 atoms, 192 k-points, bands at 82 k-points, spin-polarised): 35 s on 16 vCPUs (AMD EPYC).", "Together these used 86 vCPU-minutes."]}}